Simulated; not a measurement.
{"property": "capture of carriers at a defect's level", "host": "monoclinic HfO₂", "formula": "HfO2", "space_group": "P2_1/c", "defect": "Re on a site of Hf", "symbol": "Re_Hf", "level": "(+1/0)", "series": ["Capture at the levels of Re_Hf in monoclinic HfO₂", "Capture at the (+1/0) level of Re_Hf in monoclinic HfO₂, alone and with a neighbouring defect", "Capture at the (+1/0) level of defects on a site of Hf in monoclinic HfO₂", "Capture at the (+1/0) level of Re on a cation's site, in several hosts"], "method": "Every value is calculated by DFT, and not measured, in our plane-wave PAW DFT code. Each is under its method's name: the screened hybrid HSE06; DD-r²SCAN, which is r²SCAN with a share of 1/ε∞ = 0.22 of unscreened exact exchange; the middle-range hybrid HISS; or plain r²SCAN, whose gap is too narrow. The cell has 144 sites, on r²SCAN's lattice, with one mean-value k-point and smooth cutoffs centred on 510 eV (HSE06 and HISS) and 540 eV (DD-r²SCAN and r²SCAN). Each charge's start came from a search of many sites, shapes and spins in r²SCAN and HSE06. HSE06 relaxed those starts. To find two states that a downhill path joins, one charge's structure is then given the other charge and relaxed. Each method relaxed both states at those spins, and followed each along the line through the minima, with closed shells kept unpolarised. Lower electronic states were searched for at both minima's structures, and not at the other points. The points take a looser SCF tolerance than the default, which moved a test's energy by under 0.2 meV. Where the carrier leaves its orbital on the defect, the difference of the two curves is extended as a straight line. Levels have Kumagai and Oba's correction (Phys. Rev. B 89, 195205), and count from that method's own band edges. The ions beyond the cell are added, as a second vibration that a point charge displaces, to the relaxation energies, Huang–Rhys factors, light, barriers and cross-sections. Cross-sections follow Alkauskas, Yan and Van de Walle (Phys. Rev. B 90, 075202), on each method's anharmonic curves. All take HSE06's electron–phonon coupling with the bands within 26 meV of the edge, uncorrected for the cell's charge, and a point charge's Sommerfeld factor at HSE06's harmonic mean mass. That analysis is by our own code. There is no spin–orbit coupling, dispersion term, vibrational entropy or narrowing of the gap by vibrations.", "lab_check": {"result": "This kind missed most of the marks that were set before it was compared with measurements. Only its levels passed. The figures are HSE06's, mostly for Si, Ge and GaN, and no gate oxide or silicon nitride was checked.", "levels": "Passed in HSE06 and DD-r²SCAN, and missed in the other two. 55 of 57 were found, and missed by 0.13 eV on average (10% of the gap), and by up to 0.67. DD-r²SCAN's missed by 0.13, HISS's by 0.18 and r²SCAN's by 0.28. Differences within a host missed by 0.14 eV, which is 90% of their mean size, though those over 0.2 eV had the right sign in 93% of pairs. The only three in oxides (Ga₂O₃ and ZnO) were all about 0.4 eV too shallow (34 to 71% of their depth). HSE06's gaps of GaN and AlN are 8% too narrow, and the other hybrids' 5 to 16% too wide. Oxides' gaps may be further off.", "relaxation_energies": "Missed. 20 were too large by 0.17 eV on average (53% of the measured mean), as an offset and not a factor, and the other hybrids' were larger still. In GaN about 0.07 eV of that comes from how the measured ones are defined. Changes within a host were good to 28%, and those over 0.1 eV had the right sign in 96% of pairs. Ten phonon energies were 37% too low, largely as they leave out the ions beyond the cell.", "light": "Missed. All 16 energies were too low, by 0.45 eV on average (17%; DD-r²SCAN's missed by 12% and HISS's by 11%) and by up to 1.3 in ZnO, though changes over 0.2 eV within a host all had the right sign. Ten widths in GaN were within 11% on average, but their order was unreliable.", "cross_sections": "Missed badly. 30 of 44 got a value. The 16 that release under three times their relaxation energy were off by a median factor of 10, and by up to 10⁵. The other 14 were off by a median factor of about 6,000, and by up to 10¹⁰ or more, nearly all too low, as were all 7 at attractive centres.", "barriers": "Missed. The cross-sections' own had a value for only 11, which missed by 0.02 eV on average, or as much as their size. Of the 16 classical barriers on the curves, 8 were under 0.1 eV, and the rest were 0.12 to 2.3 eV. So a high barrier or a small cross-section here doesn't show that the real capture is slow."}, "known_error": "A random sample, of 69 levels of 25 defects, was repeated in HSE06 in a cell about twice as large, at one k-point. In gaps over 2 eV the levels moved by 0.3% of the gap on average, the relaxation energies by 1.5% of their mean and the barriers by 5% of theirs. In narrower gaps those were 1.3%, 7% and 27%, the last mostly in a few cases. Cross-sections typically moved under twofold, but at worst by over 10⁵ (in Ge). By the later, fuller set of those repeats, about one in nine distances between the minima, and one in seven Huang–Rhys factors, moved by 10% or more. Searching 26 crossings in all coordinates changed their barriers by about 20% of their mean, and lowered 5 by over 0.1 eV. In a small cell, VASP's HSE06 repeated 172 sums of the two relaxation energies to 0.3% of their mean in the wider gaps, and to 0.5% in the narrower. In one more it ended in another electronic state, and was 55% higher. A barrier that rests on an extended curve is rough. Searching 47 defects again, with three times the random moves, found a state that was over 0.1 eV lower at 5 of their 154 stable charges (3%), all in oxides.", "definitions": "Q is the mass-weighted distance along the straight line from the higher charge's minimum (x = 0) to the lower's (x = 1). A charge's relaxation energy is its energy at the other's structure above its own minimum. Its phonon energy is from the cell's curvature along Q about that minimum, and its Huang–Rhys factor counts the phonons in its relaxation. A barrier on the curves is the least classical energy at which the two states meet, with the carrier at its band's edge. Tunnelling or a crossing off the line can make a real activation energy far lower, and a repulsive centre's field adds to it. Marcus's is (released − λ)²/4λ, for the mean relaxation energy λ, where the two are within twofold. A capture is inverted if it releases more than the final charge's relaxation energy. Light's energies are vertical ones, between the level and that band's edge. They're given where they lie in the gap and both charges keep the carrier on the defect, and don't show that it glows. A width is at half height, for a Gaussian. It takes one vibration along the line for all those in the cell, and so is narrower than they would give wherever soft and stiff ones both take part. A cross-section is for direct capture by many phonons alone, into one final structure, and is the coefficient over √(3kT/m), with the density-of-states mass. It leaves out capture through excited or hydrogen-like states, other vibrations, Auger capture and light, so a real one can be far larger. The carrier is taken to be in its band, though many oxides trap holes by themselves. A host's atom between the sites, with an empty site beside it, has sometimes just swung aside by about 1 Å, with its bonds whole. A small v is a vacancy.", "notes_with_values_in_HSE06_unless_they_name_another_method": ["In this host HSE06 traps a hole with no defect, about 0.11 eV from its band's edge. So a defect binds one only by as much as its level is deeper than that.", "Some of these results are doubtful; see the notes after them."], "band_gap_eV": {"HSE06": 5.72, "DD-r²SCAN": 6.58, "HISS": 6.58, "r²SCAN": 4.59}, "level_above_valence_band_eV": {"HSE06": 2.98, "DD-r²SCAN": 3.26, "HISS": 3.34, "r²SCAN": 2.39}, "distance_between_the_minima_u½Å": {"HSE06": 4.15, "DD-r²SCAN": 4.18, "HISS": 4.16, "r²SCAN": 4.05}, "longest_move_of_an_atom_Å": {"HSE06": 0.4, "DD-r²SCAN": 0.39, "HISS": 0.4, "r²SCAN": 0.37}, "part_of_each_relaxation_energy_from_ions_beyond_the_cell_eV": 0.28, "states": [{"charge": 1, "net_spin_μB": 2, "structure_in_HSE06": "One Re lies on a 7-fold site of Hf, with 7 O at 1.94 to 2.12 Å.", "relaxation_energy_eV": {"HSE06": 1.46, "DD-r²SCAN": 1.49, "HISS": 1.55, "r²SCAN": 1.35}, "phonon_energy_meV": {"HSE06": 33, "DD-r²SCAN": 33, "HISS": 35, "r²SCAN": 32}, "Huang_Rhys_factor": {"HSE06": 39.0, "DD-r²SCAN": 40.0, "HISS": 40.0, "r²SCAN": 37.0}}, {"charge": 0, "net_spin_μB": 3, "structure_in_HSE06": "One Re lies on a 7-fold site of Hf, with 6 O at 1.95 to 2.14 Å.", "relaxation_energy_eV": {"HSE06": 1.66, "DD-r²SCAN": 1.72, "HISS": 1.81, "r²SCAN": 1.5}, "phonon_energy_meV": {"HSE06": 24, "DD-r²SCAN": 25, "HISS": 25, "r²SCAN": 24}, "Huang_Rhys_factor": {"HSE06": 60.0, "DD-r²SCAN": 62.0, "HISS": 64.0, "r²SCAN": 55.0}}], "electron_capture": {"reaction": "Re_Hf(+1) + e⁻ → Re_Hf(0)", "centre": "attractive", "energy_released_eV": {"HSE06": 2.74, "DD-r²SCAN": 3.32, "HISS": 3.24, "r²SCAN": 2.19}, "barrier_rests_on_an_extended_curve_in": "r²SCAN", "Marcus's_barrier_eV": {"HSE06": 0.22, "DD-r²SCAN": 0.46, "HISS": 0.36, "r²SCAN": 0.1}, "emitted_light_eV": {"HSE06": 1.08, "DD-r²SCAN": 1.6, "HISS": 1.43, "r²SCAN": 0.69}, "its_width_at_0_K_eV": {"HSE06": 0.57, "DD-r²SCAN": 0.58, "HISS": 0.6, "r²SCAN": 0.54}, "absorbed_light_that_frees_the_carrier_eV": {"HSE06": 4.2, "DD-r²SCAN": 4.81, "HISS": 4.79, "r²SCAN": 3.55}, "doubts_on_the_cross_section": "With the coupling at Re_Hf(+1) instead, HSE06 gives 1.2e-17 cm². An attractive centre often captures much faster through its hydrogen-like states.", "direct_multiphonon_cross_section_at_300_K_cm²": {"HSE06": 1.4e-16, "DD-r²SCAN": 2.9e-19, "HISS": 5.1e-18, "r²SCAN": 4e-15}, "its_range_among_the_hybrids_in_decades": 2.7, "in_HSE06": {"coupling_eV_per_u½Å": 0.013, "coupling_taken_at": "Re_Hf(0)", "Sommerfeld_factor_at_300_K": 10.0, "coefficient_at_300_K_cm³_per_s": 1.3e-09, "cross_section_cm²": {"150 K": 8.4e-17, "450 K": 2.7e-16}, "its_activation_energy_near_300_K_eV": 0.04}}, "hole_capture": {"reaction": "Re_Hf(0) + h⁺ → Re_Hf(+1)", "centre": "neutral", "energy_released_eV": {"HSE06": 2.98, "DD-r²SCAN": 3.26, "HISS": 3.34, "r²SCAN": 2.39}, "barrier_rests_on_an_extended_curve_in": "HSE06, DD-r²SCAN, HISS and r²SCAN", "Marcus's_barrier_eV": {"HSE06": 0.32, "DD-r²SCAN": 0.43, "HISS": 0.41, "r²SCAN": 0.16}, "emitted_light_eV": {"HSE06": 1.52, "DD-r²SCAN": 1.77, "HISS": 1.79, "r²SCAN": 1.04}, "its_width_at_0_K_eV": {"HSE06": 0.47, "DD-r²SCAN": 0.47, "HISS": 0.48, "r²SCAN": 0.46}, "absorbed_light_that_frees_the_carrier_eV": {"HSE06": 4.64, "DD-r²SCAN": 4.98, "HISS": 5.15, "r²SCAN": 3.89}, "doubts_on_the_cross_section": "With the coupling at Re_Hf(0) instead, HSE06 gives 1.4e-23 cm².", "direct_multiphonon_cross_section_at_300_K_cm²": {"HSE06": 2.4e-21, "DD-r²SCAN": 3.7e-23, "HISS": 3.5e-23, "r²SCAN": 1.7e-18}, "its_range_among_the_hybrids_in_decades": 1.8, "in_HSE06": {"coupling_eV_per_u½Å": 0.0054, "coupling_taken_at": "Re_Hf(+1)", "Sommerfeld_factor_at_300_K": 1.0, "coefficient_at_300_K_cm³_per_s": 1.6e-14, "cross_section_cm²": {"150 K": 2e-22, "450 K": 2.5e-20}, "its_activation_energy_near_300_K_eV": 0.13}}, "agreement_between_methods": {"the_level_lies": {"in the gap's upper half": "HSE06, HISS and r²SCAN", "in the gap's lower half": "DD-r²SCAN"}, "the_lower_barrier_on_the_curves_is": {"the electron's": "HSE06, DD-r²SCAN, HISS and r²SCAN"}, "the_electron's_capture_is": {"inverted": "HSE06, DD-r²SCAN, HISS and r²SCAN"}, "the_hole's_capture_is": {"inverted": "HSE06, DD-r²SCAN, HISS and r²SCAN"}, "range_of_λ_among_the_hybrids_as_percent_of_its_mean": 7}, "atoms_in_HSE06": {"orbital_that_takes_the_carrier": "By Löwdin's projections at x = 0.5 and one k-point, which can make like atoms differ, it has 63% on Re1 (mostly d), 10% on O7 (mostly p) and 5% on O1 (mostly p), and 1% on the half of the atoms that is furthest from the defect.", "bonds_and_near_distances_that_change_most_Å_from_+1_to_0": ["O7–Re1 2.120 → 2.726", "Hf2–O7 2.278 → 2.130", "O7–Hf1 2.199 → 2.077", "Hf3–O7 2.187 → 2.071", "Hf4–O1 2.129 → 2.048", "O5–Re1 2.077 → 2.138"], "columns": "atom | place at x = 0, in Å from the defect's middle | move to x = 1, in Å | moments at x = 0 and 1, in μB | Bader charges likewise", "nearest_atoms": ["Re1 | 0.00 0.00 0.00 | 0.10 0.10 0.16 | 1.51 2.33 | 2.66 2.33", "O1 | 1.62 1.05 0.21 | 0.15 0.05 0.05 | 0.07 0.11 | -1.25 -1.28", "O2 | 1.17 -1.43 -0.73 | -0.05 0.02 0.00 | 0.10 0.08 | -1.26 -1.30", "O3 | 0.73 -0.66 1.74 | 0.06 -0.01 0.12 | 0.04 0.08 | -1.26 -1.28", "O4 | -1.50 -1.08 0.91 | -0.01 0.01 -0.01 | 0.05 0.06 | -1.31 -1.36", "O5 | -0.58 1.42 -1.40 | -0.05 -0.06 -0.01 | 0.05 0.06 | -1.32 -1.36", "O6 | -1.00 1.49 1.13 | -0.01 0.05 0.04 | 0.03 0.06 | -1.34 -1.35", "O7 | -1.06 -0.97 -1.56 | -0.19 -0.22 -0.27 | 0.02 0.04 | -1.31 -1.37", "Hf1 | 0.45 -2.14 -2.63 | -0.04 0.03 -0.01 | 0.01 0.02 | 2.77 2.77", "Hf2 | -2.21 -2.60 -0.46 | 0.03 0.04 -0.03 | 0.01 0.01 | 2.77 2.78", "Hf3 | -1.76 0.44 -3.08 | 0.00 -0.05 0.01 | 0.01 0.01 | 2.77 2.77", "Hf4 | 2.90 2.60 -0.49 | 0.03 0.01 0.01 | 0.01 0.02 | 2.78 2.77"]}, "curves_in_HSE06": {"columns": "x | Q in u½Å | the cell's energy in eV above its own minimum, of Re_Hf(+1) | of Re_Hf(0). Brackets mark a point that the curve leaves out, as one charge's electrons are changing their state there or before it, and a dash one that wasn't obtained.", "points": ["-0.77 | -3.20 | 2.673 | –", "-0.62 | -2.56 | 1.461 | –", "-0.45 | -1.85 | 0.644 | (3.241)", "-0.29 | -1.20 | 0.236 | 2.473", "0.00 | 0.00 | 0.000 | 1.378", "0.25 | 1.04 | 0.115 | 0.736", "0.50 | 2.07 | 0.388 | 0.315", "0.75 | 3.11 | 0.752 | 0.077", "1.00 | 4.15 | 1.176 | 0.000", "1.34 | 5.54 | (1.743) | 0.134", "1.71 | 7.11 | – | 0.594", "2.10 | 8.73 | – | 1.393", "2.52 | 10.45 | – | 2.594"]}, "host_crystal": {"primitive_cell_Å": ["5.1136 0.0000 -0.0068", "0.0000 5.1816 0.0000", "-0.8647 0.0000 5.2237"], "supercell_matrix": [[-1, 2, -1], [1, 2, 1], [2, -1, -1]], "nearest_image_Å": 12.4, "means_over_directions_in_r²SCAN": {"optical_permittivity": 4.55, "static_permittivity": 17.6, "mean_longitudinal_optical_phonon_meV": 83}, "masses_of_one_band_and_valley_in_HSE06": {"electron": {"density_of_states": 1.6, "harmonic_mean": 1.3}, "hole": {"density_of_states": 3.1, "harmonic_mean": 2.7}}}, "notes_on_the_results": {"notes_with_values_in_HSE06_unless_they_name_another_method": ["At the other charge's structure Re_Hf(0) has a lower electronic state than the one whose values are given: by 0.31 eV in HSE06 (net spin 1 μB), 0.17 eV in DD-r²SCAN (net spin 1 μB), 0.30 eV in HISS (net spin 1 μB) and 0.24 eV in r²SCAN (net spin 1 μB)."]}, "run_times": ["HSE06 relaxation and search for lower electronic states in our DFT code, 3 runs (144 atoms): 36 to 41 s each on one H100.", "HSE06 in our DFT code: both charges' relaxations, the points of both curves, and the searches for lower electronic states (144 atoms): 334 s on one H100.", "HSE06 relaxation of the perfect supercell, and band edges in the primitive cell, in our DFT code (144 atoms): 19 s on one H200.", "HSE06 electron–phonon couplings with the band edges in our DFT code (144 atoms): 199 s on one H100.", "DD-r²SCAN in our DFT code: both charges' relaxations, the points of both curves, and the searches for lower electronic states (144 atoms): 408 s on one H100.", "DD-r²SCAN relaxation of the perfect supercell, and band edges in the primitive cell, in our DFT code (144 atoms): 17 s on one H200.", "HISS in our DFT code: both charges' relaxations, the points of both curves, and the searches for lower electronic states (144 atoms): 428 s on one H100.", "HISS relaxation of the perfect supercell, and band edges in the primitive cell, in our DFT code (144 atoms): 49 s on one H200.", "r²SCAN in our DFT code: both charges' relaxations, the points of both curves, and the searches for lower electronic states (144 atoms): 2,352 s on 32 vCPUs (AMD EPYC 9755).", "r²SCAN relaxation of the perfect supercell, and band edges in the primitive cell, in our DFT code (144 atoms): 20 s on 32 vCPUs (AMD EPYC)."]}